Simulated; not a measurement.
{"series": "Ru(C6H6)(tmm)* + O* → Ru(CH2C(CH)CH2)(C6H6)* + OH* (tmm is trimethylenemethane, C4H6) (C6H6 is benzene, C6H6) on Ru(0001)", "what_changes": "the layer that covers the face", "about": "These values are gathered from the members' own records, and the series may have further members that aren't given here. A pair of members is compared in the methods that have both. The methods disagree on it if two put it in opposite orders, each by more than any stated margin, and it's otherwise too close to tell if one is within that margin. Signs are counted likewise. A percentage is null where the mean size is within the margin. Agreement between methods doesn't show that they're right.", "quantities": [{"quantity": "the top above the reactants, in eV", "methods_and_checks": ["Plane-wave PAW DFT. rev-vdW-DF2 made the structures and vibrations, from starts that learned potentials proposed, and r²SCAN+rVV10, optB88-vdW and RPBE are single points on those structures. optB88-vdW is close kin to rev-vdW-DF2, so their agreement shows little. RPBE has no dispersion, so it binds large fragments too weakly, to the slab and to each other. A star marks what is adsorbed. Energies are electronic, with no zero-point energy unless they say so. PET-MAD ran with D3 dispersion. A covered cell keeps its whole layer, and no barrier to getting through that is counted. Against 15 barriers of small molecules on Ru, Rh, Ir and NiAl, derived from measurements (three are those of functionals that match molecular beams, one of them RPBE), the mean absolute error was 0.41 eV (46% of the mean size) in rev-vdW-DF2, 0.50 (55%) in r²SCAN+rVV10, 0.35 (39%) in optB88-vdW and 0.16 (18%) in RPBE. On average rev-vdW-DF2 put the 7 from the gas 0.56 eV (77%) too low, the 5 splittings on the surface 0.29 eV (31%) too low and the 3 recombinations 0.28 eV (22%) too high. In rev-vdW-DF2, 29 differences between them of over 0.2 eV (0.87 on average) were 58% off, and 86% had the right sign. So rev-vdW-DF2 missed our pass mark (0.2 eV and 25%, with differences under 50% off and 85% right in sign). RPBE met it. Trends between faces are barely tested. No measured case had a halogen, a precursor or a large ligand, or was on Mo or a silicide. That check is of clean faces. Among spectators only two values were checked, water's binding among O on Ru and CO's barrier to burning among O on Rh (with 0.44 of a layer, against the measured 0.5), and the mean absolute error was 0.18 eV (20% of the mean size) in rev-vdW-DF2, 0.33 (37%) in r²SCAN+rVV10, 0.18 (21%) in optB88-vdW and 0.27 (30%) in RPBE. These are too few for a pass."], "members": [{"member": "none", "rev-vdW-DF2": 1.49, "r²SCAN+rVV10": 1.59, "optB88-vdW": 1.49, "RPBE": 1.28}, {"member": "O*, 16 in the cell, or 10.1 a nm²", "rev-vdW-DF2": 1.05, "r²SCAN+rVV10": 1.08, "optB88-vdW": 1.06, "RPBE": 1.34}], "agreement": {"margin": 0.05, "all methods but RPBE": {"on_each_member's_sign": {"agree": 2, "disagree": 0}, "on_each_pair's_order": {"agree": 1, "disagree": 0}}, "all methods": {"on_each_member's_sign": {"agree": 2, "disagree": 0}, "on_each_pair's_order": {"agree": 0, "disagree": 1}}, "r²SCAN+rVV10 against rev-vdW-DF2": {"on_each_member's_sign": {"agree": 2, "disagree": 0}, "on_each_pair's_order": {"agree": 1, "disagree": 0}, "mean_difference": 0.065, "mean_absolute_difference_as_percent_of_the_mean_size": 5.1, "mean_absolute_difference_in_changes_between_members_as_percent_of_their_mean_size": 15.9}, "optB88-vdW against rev-vdW-DF2": {"on_each_member's_sign": {"agree": 2, "disagree": 0}, "on_each_pair's_order": {"agree": 1, "disagree": 0}, "mean_difference": 0.005, "mean_absolute_difference_as_percent_of_the_mean_size": 0.4, "mean_absolute_difference_in_changes_between_members_as_percent_of_their_mean_size": 2.3}, "RPBE against rev-vdW-DF2": {"on_each_member's_sign": {"agree": 2, "disagree": 0}, "on_each_pair's_order": {"agree": 0, "disagree": 1}, "mean_difference": 0.04, "mean_absolute_difference_as_percent_of_the_mean_size": 19.7, "mean_absolute_difference_in_changes_between_members_as_percent_of_their_mean_size": 113.6}}}]}